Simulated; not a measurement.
{"formula": "AuScS2", "space_group": "R3m", "property": "refractive index and optical absorption", "method": {"name": "r²SCAN by independent particles, moved to HSE06's gap, without excitons, local fields, phonons or spin–orbit coupling", "program": "dft", "known_error": "In our tests on 54 crystals with direct gaps over 1.2 eV, it missed the refractive index measured below the gap by 3% on average, while Abbe numbers were about a quarter too high, and absorption near the edge was often only half the measured."}, "notes": ["If p, d or f levels of Au form a band edge, spin–orbit coupling mixes them, which can brighten a weak or forbidden transition, though not one that parity forbids.", "The onsets share the error of HSE06's gap. In our tests on 150 semiconductors to which it gave 1 to 4 eV, HSE06 missed the measured gap by 0.3 eV on average, and was up to about 1 eV too narrow in ionic ones."], "caution": "Some of these results are doubtful; see the notes after them.", "values": {"refractive_index_at_long_wavelengths": 2.96, "electronic_permittivity": 8.79, "refractive_index_at_589_nm": 3.5, "refractive_index_at_589_nm_by_polarisation": {"across c": 3.35, "along c": 3.78}, "birefringence_at_long_wavelengths": 0.32, "birefringence_at_589_nm": 0.429, "abbe_number": null, "onset_of_direct_absorption_at_1_per_μm_eV": 2.42, "onset_above_band_gap_eV": 0.91, "onset_of_direct_absorption_at_10_per_μm_eV": 2.47, "direct_absorption_at_589_nm_per_μm": 0, "efficiency_of_an_ideal_solar_cell_0.5_μm_thick_by_direct_absorption_percent": 7.9}, "structure": {"cell": {"a": 3.737, "c": 20.407}, "sites": [["Au", "3a", 0, 0, 0], ["Sc", "3a", 0, 0, 0.1524], ["S", "3a", 0, 0, 0.4129], ["S", "3a", 0, 0, 0.886]], "relaxed_in": "r²SCAN", "starting_structure": "a guess, made by putting other elements into another crystal's structure, and relaxing or resizing it with learned potentials"}, "ground_state": {"method": "r²SCAN", "program": "dft", "energy_above_hull_meV_per_atom": 162, "magnetic_order": "none"}, "notes_on_the_results": {"notes": ["Every transition is moved up by 0.67 eV, which makes the least direct gap 2.37 eV, as in HSE06. The band gap in HSE06 is 1.51 eV, and without phonons nothing is absorbed between the two.", "The transition across r²SCAN's least direct gap, at Γ, is weak: its Kane energy 2|p|²/m is 0.93 eV, as a mean over polarisations (1.4 across c and 0.00 along c). That is summed over the 2 transitions within about 0.03 eV of the lowest. The first transition at that point whose mean Kane energy is 1 eV or more lies 0.49 eV higher.", "Up to 9 eV, the mean ε₂, smoothed, has peaks of 17 at 3.0 eV and 8.9 at 5.2 eV.", "The mean index rises by 0.8076 from 656 to 486 nm, for an Abbe number of 3.1, which doesn't count, since the crystal absorbs at or near those wavelengths.", "Sunlight (AM1.5G) offers 28.6 mA/cm² above the band gap of 1.51 eV, of which a film 500 nm thick on a mirror, with no reflection at its front, absorbs 7.3 by direct transitions. With only the radiative loss of a perfect absorber with that gap, a film's efficiency would be 7.9%. With so indirect a gap a real film also absorbs with a phonon's help, as silicon does, and could be far more efficient.", "Spin–orbit coupling, which is left out, narrows the least direct gap by 0.07 eV, and may move the onsets by as much.", "The remaining notes are on the crystal's structure and ground state.", "Learned potentials relaxed some other structures of this formula and put them higher, and DFT didn't calculate them, so one may still be lower.", "At its size, the gap in r²SCAN is typically 20 to 40% too narrow, by our tests, and can be under half the real one."]}, "run_times": {"this_property": ["HSE06 single point with band energies (4 atoms, 196 k-points, bands at 4 k-points): 13 s on 16 vCPUs (AMD EPYC).", "r²SCAN single point with independent-particle optics, 2 runs (4 atoms, 400 k-points): 9 s (1 k-point for the optics, 13 empty bands) and 2.4 min (22 empty bands) on 4 vCPUs (AMD EPYC).", "Together these used 14 vCPU-minutes."]}}